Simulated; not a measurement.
{"formula": "Co3Ni", "space_group": "Pmm2", "property": "Bader charges", "method": {"name": "r²SCAN, with Bader's analysis of the density", "program": "our DFT code", "known_error": "In our tests on over 100 crystals, our DFT code's and VASP's mean charges of an element differed by 0.01 e in the median, and by about 0.3 e at most, in perchlorates, where our DFT code's match a calculation with all the electrons."}, "notes": ["Sites are numbered by element in the order of the structure's list, and are given only where an element's atoms differ by 0.05 e or more.", "A Bader charge is not an oxidation state: in a salt it's usually smaller, and in an alloy it also counts how the atoms share the space.", "Our own script averages the atoms' charges, and gives any maximum of the density on a bond between two like atoms of a non-metal or metalloid to those atoms.", "Electrons between the atoms, as in an electride, count as an atom's unless the density has a maximum there.", "The remaining notes are on the crystal's structure and ground state.", "r²SCAN puts the magnetic metals Cr, Fe and Co too low in energy beside many of their compounds, so one that has been made can seem unstable, most of all where that element is among its competing phases.", "r²SCAN can give a metal moments that are too large, or that the real one lacks, and can choose the wrong order."], "caution": "The crystal's structure or ground state is in some doubt; see the notes after the results.", "structure": {"cell": {"a": 2.459, "b": 4.004, "c": 4.307}, "sites": [["Co", "1a", 0, 0, 0], ["Co", "1b", 0, 0.5, 0.328], ["Co", "1c", 0.5, 0, 0.5003], ["Ni", "1d", 0.5, 0.5, 0.8305]], "relaxed_in": "r²SCAN", "starting_structure": "a calculated one from the Alexandria database"}, "values": {"mean_charges_e": {"Co": 0.06, "Ni": -0.17}, "charges_of_unlike_sites_e": {"Co1": 0.07, "Co2": 0.07, "Co3": 0.02}, "mean_basin_volumes_Å3": {"Co": 10.5, "Ni": 10.8}}, "ground_state": {"method": "r²SCAN", "program": "our DFT code", "energy_above_hull_meV_per_atom": 22, "magnetic_order": "ferromagnetic"}, "notes_on_the_results": {"notes": ["The remaining notes are on the crystal's structure and ground state.", "The crystal lies 22 meV per atom above another structure of this formula, one from the Materials Project in space group P6_3/mmc."]}, "run_times": {"this_property": ["Our DFT code, r²SCAN single point with Bader charges (4 atoms, 4,992 k-points, spin-polarised): 74 s on 16 vCPUs (AMD EPYC)."]}}